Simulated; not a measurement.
{"formula": "C7H5CaNO5", "space_group": "P2_1/c", "property": "Bader charges", "method": {"name": "r²SCAN+rVV10, with Bader's analysis of the density", "program": "our DFT code", "known_error": "In our tests on over 100 crystals, our DFT code's and VASP's mean charges of an element differed by 0.01 e in the median, and by about 0.3 e at most, in perchlorates, where our DFT code's match a calculation with all the electrons."}, "notes": ["Sites are numbered by element in the order of the structure's list, and are given only where an element's atoms differ by 0.05 e or more.", "A Bader charge is not an oxidation state: in a salt it's usually smaller, and in an alloy it also counts how the atoms share the space.", "Our own script averages the atoms' charges, and gives any maximum of the density on a bond between two like atoms of a non-metal or metalloid to those atoms.", "The remaining notes are on the crystal's structure and ground state.", "The gap in r²SCAN+rVV10 is typically 20 to 30% too narrow, by our tests."], "structure": {"cell": {"a": 11.187, "b": 9.909, "c": 7.814, "beta": 105.36}, "sites": [["Ca", "4e", 0.0983, 0.1569, 0.4848], ["C", "4e", 0.1086, 0.6273, 0.7833], ["C", "4e", 0.2268, 0.1098, 0.1432], ["C", "4e", 0.2469, 0.61, 0.8159], ["C", "4e", 0.2995, 0.5076, 0.7364], ["C", "4e", 0.3252, 0.7086, 0.9127], ["C", "4e", 0.426, 0.5139, 0.7503], ["C", "4e", 0.4509, 0.7023, 0.9248], ["O", "4e", 0.0532, 0.5688, 0.8836], ["O", "4e", 0.0611, 0.7038, 0.6579], ["O", "4e", 0.1395, 0.1547, 0.2022], ["O", "4e", 0.2569, 0.1636, 0.0148], ["O", "4e", 0.2666, 0.0584, 0.6957], ["N", "4e", 0.5008, 0.6083, 0.8419], ["H", "4e", 0.2695, 0.0878, 0.8162], ["H", "4e", 0.2879, 0.7102, 0.4758], ["H", "4e", 0.3481, 0.0832, 0.6768], ["H", "4e", 0.4688, 0.0625, 0.1864], ["H", "4e", 0.5152, 0.7246, 0.5026]], "relaxed_in": "r²SCAN+rVV10", "starting_structure": "a measured one from the Crystallography Open Database"}, "values": {"mean_charges_e": {"Ca": 1.67, "C": 0.66, "O": -1.29, "N": -1.32, "H": 0.3}, "charges_of_unlike_sites_e": {"C1": 1.82, "C2": 1.73, "C3": -0.03, "C4": -0.02, "C5": 0.01, "C6": 0.57, "C7": 0.54, "H1": 0.63, "H2": 0.09, "H3": 0.62, "H4": 0.08, "H5": 0.08}, "mean_basin_volumes_Å3": {"Ca": 11.9, "C": 8.8, "O": 17.7, "N": 15.0, "H": 4.8}}, "ground_state": {"method": "r²SCAN+rVV10", "program": "our DFT code", "energy_above_hull_meV_per_atom": 181, "magnetic_order": "none"}, "notes_on_the_results": {"notes": ["The basins leave out 4% of the cell, where the density is under 0.001 electrons per bohr³."]}, "run_times": {"this_property": ["Our DFT code, r²SCAN+rVV10 single point with Bader charges (76 atoms, 48 k-points): 56 s on 16 vCPUs (AMD EPYC)."]}}